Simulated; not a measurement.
{"property": "adsorption energy", "adsorbate": "Hthd", "adsorbate_name": "2,2,6,6-tetramethyl-3,5-heptanedione (enol)", "adsorbate_formula": "C11H20O2", "surface": "dried amorphous SiO₂, with strained, exposed Si and 1.4 free OH per nm²", "series": ["Adsorption of the β-diketones on dried amorphous SiO₂, with strained, exposed Si and 1.4 free OH per nm², changing the end groups", "Adsorption of Hthd on amorphous SiO₂, changing how the surface is ended"], "definition": "The energy of the slab with one adsorbate, less those of the relaxed clean slab and the free adsorbate, so that a negative one means binding. It has no zero-point, thermal or spin–orbit term.", "method": "Plane-wave PAW DFT, with a dipole correction and Gaussian smearing of 0.01 eV, extrapolated to none. r²SCAN+rVV10 relaxed the slabs at a cutoff of 570 eV with the Γ point. rev-vdW-DF2, RPBE-D3, HSE06-D3 and ωB97M-V are self-consistent single points on those structures, at 510 eV (570 for ωB97M-V). D3 is the dftd3 library's, with zero damping for RPBE and Becke–Johnson damping for HSE06. The free adsorbate is in a box, at Γ, relaxed from a conformer that the learned potential OrbMol chose. The DFT code's cutoffs are the middle of a smooth edge, and its single points have its search for lower electronic states. The slab's runs have no spin, and that with the adsorbate was tested for a magnetic state.", "slab": "The slab was cut from a glass that the learned potential PET-MAD-S 1.6 quenched from the melt, and that r²SCAN+rVV10 relaxed to zero stress. Its lower part is held, and the cut bonds there are capped with H or OH. That potential chose which silanols to condense, and annealed the top, and r²SCAN+rVV10 then chose among several forms. The cell holds 2 copies of that patch, and the counts and areas in its description are for one. Its cell has 116 O, 58 Si and 16 H, and one adsorbate on one side, which is 0.34 per nm².", "search": "The learned potential PET-MAD with D3 and another learned potential proposed poses from 240 starts and 48 further moves. DFT took a few steps in 10 trials, and went on to relax 6. The search was for the whole molecule, and didn't look for its reactions, whose products may lie much lower. Starts were put in contact, so a barrier may lie between the gas and a structure here.", "known_errors": "Against 14 measured energies of small molecules on hydroxylated silica, r²SCAN+rVV10 failed our check. It missed them by 0.51 eV on average (95% of their mean), mostly binding too strongly, and changes between like cases by 0.30 eV (326%). The other methods' errors in the energies were 83% in rev-vdW-DF2, 78% in RPBE-D3, 101% in HSE06-D3 and 93% in ωB97M-V. All but one of those cases set a powder against the best site of a small patch of glass, which has deep hollows and strained Si. They leave out additions across a Si–O bond, by a rule made after the first results. On quartz, the one crystal, r²SCAN+rVV10's error was 5%. In 76 adsorptions of molecules on silicon and, less often, its oxide and nitride, mostly weak ones, the mean differences from our values corrected to CCSD(T) were 8% (0.05 eV) for r²SCAN+rVV10, 10% for rev-vdW-DF2, 12% for ωB97M-V, 15% for RPBE-D3 and 17% for HSE06-D3. In 70 random cases, two searches that were at least as thorough as this one differed by over 0.05 eV in five (by up to 1.2 eV, or about 50%), and in a sixth only one of them found a minimum with the molecule whole. So a lower structure is missed in a few per cent or more. In 25 cases, 1.3 to 2 times the area moved the energy by 0.02 eV on average (1%), and 0.19 at most. In 27 cases on nine crystalline faces, a slab half as thick again moved it by 0.01 eV on average (1%) and 0.08 at most, but on rutile TiO₂(110) the thickness moved it by up to 0.3 eV (12%). ", "notes": ["This is one patch of 1.5 nm² of one glass, whose sites differ from each other and from other patches'. It has strained small rings, and hollows about 5 Å deep. Its two silanols are a vicinal pair, with no hydrogen bond. One top Si is strongly flattened, and may be unusually reactive.", "The energies here count from a higher, metastable form."], "in_r²SCAN+rVV10": {"geometry": {"about": "A bond here is a distance within 0.4 Å of the sum of two covalent radii, or 0.3 Å with H.", "binding": "1 of its O is bonded to 1 Si of the surface. It donates 1 hydrogen bond and accepts 1 hydrogen bond.", "bonds_to_the_surface": {"adsorbate O (which had bonds to 1 C) to surface Si (which had bonds to 4 O)": {"ang": [1.71], "bond_index_ICOBI": [0.57]}}, "hydrogen_bonds_ang": [{"adsorbate O–H···O": 1.56}, {"surface O–H···O": 2.11}], "height_of_its_lowest_O_over_the_outermost_O_ang": -0.49, "its_most_changed_bonds_free_and_adsorbed_ang": {"C–O": [[1.252, 1.294], [1.316, 1.302]], "C–C": [[1.431, 1.392], [1.374, 1.399], [1.526, 1.543], [1.528, 1.515]], "O–H": [[1.03, 1.019]]}, "largest_move_in_the_slab_but_for_H_ang": {"O": 0.53}, "shortest_distance_to_its_periodic_images_ang": 8.02}, "parts_of_the_energy_eV": {"straining_the_slab": 1.45, "straining_the_adsorbate": 0.96, "joining_the_two_in_those_shapes": -4.35}, "rVV10's_term_within_the_whole_eV": -0.71, "bader_charges_e": {"net_on_the_adsorbate's_atoms": 0.02, "at_its_closest_bonds_before_and_after": {"adsorbate O (which had bonds to 1 C)": [-1.19, -1.4], "surface Si (which had bonds to 4 O)": [3.31, 3.35]}}, "dipole_of_the_free_adsorbate_debye": 2.77, "shift_of_the_vacuum_level_on_adsorption_eV": -0.51, "other_relaxed_structures": [{"binding": "1 of its O is bonded to 1 Si of the surface. It accepts 1 hydrogen bond. Within the adsorbate 1 O–H bond opened and 1 O–H bond formed.", "closest_bonds": ["adsorbate O (which had bonds to 1 C and 1 H) to surface Si (which had bonds to 4 O), 1.76 Å"], "energy_from_the_same_zero_eV": -1.88}, {"binding": "No atom of it is within bonding distance of the surface. It accepts 1 hydrogen bond.", "energy_from_the_same_zero_eV": -1.06}, {"binding": "It is split into C11H19O2 (bonded to the surface's Si) and H (bonded to the surface's O). Within the adsorbate 1 O–H bond opened.", "energy_from_the_same_zero_eV": -1.81}], "structure": {"about": "In Å, from the slab's nearest atom, with z along the outward normal.", "cell_ang": [[16.904, 0.0, 0.0], [-0.008, 17.164, 0.0], [0.0, 0.0, 34.0]], "adsorbate": ["C -1.71 -3.41 4.63", "C -1.97 -2.06 3.96", "C -2.11 -0.97 5.04", "C -3.28 -2.14 3.16", "C -0.85 -1.61 3.05", "O -1.02 -0.46 2.48", "C 0.36 -2.30 2.98", "C 1.58 -1.79 2.53", "O 1.73 -0.78 1.72", "C 2.89 -2.31 3.09", "C 3.98 -2.32 2.02", "C 2.75 -3.72 3.69", "C 3.28 -1.34 4.23", "H -1.58 -4.21 3.90", "H -2.57 -3.67 5.25", "H -0.84 -3.37 5.29", "H -2.35 0.00 4.59", "H -1.20 -0.87 5.63", "H -2.92 -1.25 5.72", "H -3.22 -2.89 2.37", "H -3.53 -1.18 2.70", "H -4.09 -2.42 3.84", "H 0.42 -3.21 3.54", "H 0.94 -0.50 1.14", "H 4.15 -1.33 1.60", "H 4.92 -2.65 2.47", "H 3.74 -3.00 1.21", "H 3.74 -4.08 3.95", "H 2.14 -3.73 4.59", "H 2.33 -4.43 2.97", "H 4.19 -1.71 4.69", "H 2.50 -1.29 4.99", "H 3.48 -0.33 3.85"], "nearest_atoms_of_the_slab": ["O 0.00 0.00 0.00", "Si -1.51 0.09 0.94", "H 2.99 0.88 2.05", "O 3.79 1.38 2.24", "O -0.97 1.65 1.31", "O -3.18 0.58 1.05", "O -1.82 -1.53 0.38", "O -2.82 -5.34 1.87", "O 2.94 -6.35 1.39", "O 2.86 -2.29 -1.24", "O 4.54 -0.16 -0.80", "Si 0.50 0.52 -1.45", "O 1.86 -4.56 -0.20", "Si 1.54 -5.98 0.54", "O 0.11 -5.78 1.39", "O 2.08 0.20 -1.61", "O 5.54 -5.49 1.50", "O 0.26 -2.63 -1.02", "H -6.46 -1.95 1.85", "O -5.63 -4.83 1.62", "O -1.47 -4.23 0.02", "Si -4.35 -5.83 1.46", "Si -1.47 -5.58 0.90", "Si 1.65 -3.39 -1.32", "O -7.06 -2.65 2.12", "Si 3.33 -0.80 -1.72", "Si -1.32 -2.72 -0.59", "Si 4.47 -6.56 0.80"]}}, "orbital_levels_from_the_vacuum_eV": {"about": "A thin slab's edges differ from a thick crystal's, and may be those of either face. An empty level within 1.2 eV of the vacuum is left out.", "r²SCAN+rVV10": {"clean_slab_over_the_whole_zone": {"highest_filled": -8.0, "lowest_empty": -2.19}, "free_adsorbate": {"highest_filled": -6.02, "lowest_empty": -1.98}, "with_the_adsorbate_on_the_mesh": {"highest_filled": -7.01, "lowest_empty": -3.62, "shares_of_those_on_the_adsorbate": [0.02, 0.97]}}, "HSE06": {"clean_slab_over_the_whole_zone": {"highest_filled": -8.93, "lowest_empty": -2.01}, "free_adsorbate": {"highest_filled": -6.54, "lowest_empty": -1.61}, "with_the_adsorbate_on_the_mesh": {"highest_filled": -7.85, "lowest_empty": -3.26, "shares_of_those_on_the_adsorbate": [0.78, 0.97]}}}, "runs_below": "They are those on the slab with its adsorbate, and any that ran out of memory. The references' had like inputs, and are left out with their warnings. The first steps were stopped after six on purpose, which the DFT code can call a failure.", "run_times": ["relaxations with a learned potential, and not DFT (223 atoms): 84 s on one shared H100.", "search for poses with the learned potential PET-MAD-S 1.6.0 and D3 (223 atoms): 4,443 s on 16 vCPUs (AMD EPYC).", "run in the DFT code that needed more memory, 13 runs: 49 to 310 s each on 8 vCPUs (AMD EPYC, Intel Xeon).", "r²SCAN+rVV10 first steps from several poses in the DFT code, 3 runs (223 atoms): 695 to 1,063 s each on 16 vCPUs (Intel Xeon).", "r²SCAN+rVV10 relaxation, 6 runs (223 atoms): 98 to 516 s each on 16 vCPUs (AMD EPYC, Intel Xeon).", "run in the DFT code that needed more memory, 6 runs: 101 to 1,465 s each on 16 vCPUs (AMD EPYC, Intel Xeon).", "r²SCAN+rVV10 single point, 4 runs (223 atoms): 101 to 244 s each on 32 vCPUs (AMD EPYC, Intel Xeon).", "rev-vdW-DF2 and RPBE single points (223 atoms): 258 s on 16 vCPUs (Intel Xeon).", "HSE06 single point (223 atoms): 459 s on 16 vCPUs (AMD EPYC).", "ωB97M-V single point (223 atoms): 1,551 s on 32 vCPUs (Intel Xeon)."]}